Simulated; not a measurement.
{"formula": "Cu2ZnSnSe2S2", "space_group": "Fmm2", "property": "orbital make-up of the electronic states", "method": {"name": "r²SCAN, with Löwdin's projections of the states", "program": "our DFT code", "known_error": "In our tests on 61 crystals, our DFT code and VASP agreed within 0.05 eV on a centre and 1 point on a share nine times in ten, but another choice of orbitals often changes a share by 10 to 60% of itself, and typically moves a centre by 0.1 eV, or by 0.3 for an early metal's d and 0.7 for a metal's p."}, "notes": ["Our DFT code projects the states on free atoms' orbitals, made orthogonal by Löwdin's method, and our own script averages over energy, so counts and shares are approximate.", "A shell's centre is the mean energy of the middle 80% of its filled states, over all its element's atoms, and its marks are the means around their 10% and 90% points. Its count includes its share of the bonds, so a formally empty shell has one too.", "In our tests against measurement (in arXiv:1505.05245 and arXiv:2007.11150), r²SCAN put the d states of Zn and Cd 1.6 to 3.2 eV too high.", "Energies are from the valence-band top, and states are counted down to −12 eV, or −17 for Zn 3d, Sn 5s, Sn 5p, Se 4p and S 3p. A shell may have gaps between its marks, so its centre is a mean and needn't be a level. Weight in a distant band can pull a mark far out, and the centre too.", "The shares of the highest filled and the lowest empty state are means over any states that are degenerate with them. Those within 0.3 eV can differ, since a flatter band nearby can outweigh that state.", "The rest of the states lies in shells that aren't named, such as most elements' outer s, or in no orbital, as between the atoms. Most metals' empty p shells aren't projected on, so their neighbours' counts and shares take in part of that weight.", "These states are calculated without spin–orbit coupling, which would split Se 4p and Sn 5p, and could mix or swap the make-up of the band edges.", "The remaining notes are on the crystal's structure and ground state.", "The ground state's two gaps alone don't show whether spin–orbit coupling has inverted the bands.", "r²SCAN puts Cu's and Ag's filled d levels too high, so such a compound's gap is typically 0.6 to 1.1 eV too narrow, and can close."], "caution": "Some of these results are doubtful; see the notes after them.", "values": {"filled_shells": {"Cu 3d": {"electrons_per_atom": 9.8, "centre_eV": -1.96, "lower_mark_eV": -3.8, "upper_mark_eV": -0.9}, "Zn 3d": {"electrons_per_atom": 10.0, "centre_eV": -7.47, "lower_mark_eV": -7.7, "upper_mark_eV": -6.9}, "Sn 5s": {"electrons_per_atom": 1.3, "centre_eV": -8.93, "lower_mark_eV": -14.6, "upper_mark_eV": -4.5}, "Sn 5p": {"electrons_per_atom": 2.0, "centre_eV": null, "lower_mark_eV": null, "upper_mark_eV": -2.1}, "Se 4p": {"electrons_per_atom": 4.8, "centre_eV": -3.73, "lower_mark_eV": -6.3, "upper_mark_eV": -1.0}, "S 3p": {"electrons_per_atom": 4.9, "centre_eV": -4.3, "lower_mark_eV": -6.7, "upper_mark_eV": -1.3}}, "shares_within_0.3_eV_of_the_valence_band_top_percent": {"Cu 3d": 45, "Se 4p": 32, "S 3p": 19, "Sn 5p": 1, "Zn 3d": 1, "the rest": 3}, "shares_within_0.3_eV_of_the_conduction_band_bottom_percent": {"Se 4p": 26, "Sn 5s": 19, "S 3p": 13, "Cu 3d": 12, "the rest": 30}, "shares_of_the_highest_filled_state_percent": {"Se 4p": 44, "Cu 3d": 41, "S 3p": 13, "Zn 3d": 1, "the rest": 1}, "shares_of_the_lowest_empty_state_percent": {"Se 4p": 25, "Sn 5s": 20, "Cu 3d": 10, "S 3p": 6, "the rest": 39}}, "structure": {"cell": {"a": 7.794, "b": 7.877, "c": 11.151}, "sites": [["Cu", "8b", 0.25, 0.25, 0], ["Zn", "4a", 0, 0, 0.2283], ["Sn", "4a", 0, 0, 0.7349], ["Se", "8c", 0, 0.2388, 0.3705], ["S", "8d", 0.2447, 0, 0.1036]], "relaxed_in": "r²SCAN", "starting_structure": "a calculated one from the Materials Project"}, "ground_state": {"method": "r²SCAN", "program": "our DFT code", "energy_above_hull_meV_per_atom": 21, "magnetic_order": "none"}, "notes_on_the_results": {"notes": ["Part of Sn 5p lies far down, among the s bands, which pull its lower mark down to −14.0 eV, and can pull its centre too, which comes out at −6.34 eV, so neither is given as a value.", "At the conduction-band bottom the band is so light that few k-points lie near it, so the shares within 0.3 eV of it may be off by 10 points."]}, "run_times": {"this_property": ["Our DFT code, r²SCAN single point with density of states (8 atoms, 6×6×6 k-mesh, 11×11×11 k-mesh for the density of states): 22 s on 16 vCPUs (AMD EPYC)."]}}